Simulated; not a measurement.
{"material": "amorphous SiO₂/largely crystalline HfO₂ with an oxide layer of 50% Ba and 50% Nd", "family": "dipole layers between amorphous silica and largely crystalline hafnia", "design": {"dopant": "Ba", "codopant": "Nd", "share": 50}, "added_cations_1e14_per_cm2": {"Ba": 3.63, "Nd": 3.63}, "method": "Learned potentials made this structure. NEP89 quenched the two films, and PET-MAD relaxed them, and then, with every mass set to 25 u, melted the middle of the stack at 5000 K, held it at 3200 K for 4.5 ps, cooled it to 1400 K in 9 ps and then to 100 K, and relaxed it. r²SCAN in our DFT code at 500 eV (PAW, Γ point, dipole correction) then relaxed it for up to 12 steps, towards 0.12 eV/Å. Atoms tagged 0 stayed where the potentials put them, and those tagged 2 moved as one body. The undoped stacks' and crystalline oxides' values were calculated beforehand in our DFT code, with the same PAW files. A threshold shift is the vacuum step of a blank, which is the same stack with a layer of HfO₂, less this stack's. The learned potential is poor for open 4f shells, so it melted La in place of Nd, and only the DFT relaxation tells the two apart. There Nd is trivalent, with its 4f electrons held in the core, so their levels are left out of the gap.", "check_against_measurements": "This method missed its check: for six elements, differences between mean shifts were 0.32 V off, where 0.25 was allowed and predicting no change gives 0.44. That supports a large change's direction, and not its size. The other quantities are unchecked. No measured shift was compared for Ba. No measured shift was compared for Nd.", "limits": "There is no silicon channel, gate metal or fixed charge, and the layer was put at the interface by hand. The potentials have no explicit long-range electrostatics. PET-MAD's energies favour large dipoles more than r²SCAN's do, so it probably exaggerates differences between layers. The slab's free faces can set its gap. The melt's height is fixed by an assumed volume for each oxide, which the added thickness mostly repeats.", "note": "This is one small glass. Its step scatters from glass to glass by 0.6 to 1.2 V, depending on the layer, so only the mean of many is a prediction. A state's shares are as our DFT code divides it among the atoms, and another division would give other shares.", "caution": "Some of these results are doubtful; see the notes after them.", "zero_of_the_shifts": "The blank only adds HfO₂ to HfO₂, which should shift nothing, yet its vacuum step lies 0.26 ± 0.05 V from that of the stack with no layer, for an unknown cause. So the zero of these shifts is unsure by about that much, and those from the blank were mostly more negative than the measured ones.", "threshold_shift_of_all_cells_V": {"mean": -1.04, "standard_error": 0.076, "cells": 128, "mean_from_the_stack_with_no_layer": -0.775}, "r2SCAN": {"vacuum_step_hafnia_less_silica_eV": -0.34, "slab_gap_eV": 3.913, "highest_filled_state_shares": {"Si": 0.03, "O": 0.95, "Hf": 0.0, "Nd": 0.0, "Ba": 0.01}, "lowest_empty_state_shares": {"Si": 0.0, "O": 0.39, "Hf": 0.61, "Nd": 0.0, "Ba": 0.0}, "threshold_shift_V": -1.802, "largest_force_left_eV_per_angstrom": 0.099, "dopants": {"Ba": {"effective_coordination_number": 5.95, "oxygen_bond_angstrom": 2.754, "share_of_its_oxygens_on_Si": 0.83, "share_of_its_oxygens_on_Hf": 0.25}, "Nd": {"effective_coordination_number": 5.77, "oxygen_bond_angstrom": 2.402, "share_of_its_oxygens_on_Si": 0.64, "share_of_its_oxygens_on_Hf": 0.45}}, "Si_O_Si_bridges": 39, "oxygens_on_one_Si": 18, "O_O_bonds": 0}, "structure_from_the_learned_potentials": {"cell_angstrom": [10.5, 10.5, 30.0], "elements": "Si Si O O O Si O Si Si O O Si O O Si O O O O O O Si O O Si Si Si Si O O O Si O O O O Si O Si O O O O O Si O O O Si O O Si O Si O O Si O O O Si O Si O O O O O Si O Si O Hf O Hf O O O O O O O O O Hf Hf Hf Hf O O O O O O O Hf Hf Hf O O O O O Hf Hf O O O O Hf O Hf O O O Hf O Hf Hf O Hf O O Hf O O O O Hf Hf Hf O Hf O O O O O Hf O Hf O O O Nd Ba Nd O Ba Ba O O O O O O Ba O Nd Nd O O", "tags": "110100111011100001001011010000100110001000000011011111000101111100111011111111111121212121222112112221222221222212122122121212212121112121111222111111111111111111", "positions_angstrom": [[9.543, 8.62, 15.926], [5.699, 7.49, 9.723], [6.332, 1.3, 5.392], [4.792, 9.291, 12.747], [5.314, 8.679, 8.6], [4.929, 1.329, 6.246], [2.63, 10.192, 14.809], [8.684, 3.994, 10.728], [3.921, 6.931, 17.12], [9.841, 3.925, 7.119], [0.354, 0.061, 13.575], [4.218, 10.482, 11.878], [1.32, 3.106, 11.646], [1.359, 10.039, 5.639], [8.41, 9.022, 7.586], [3.289, 8.158, 5.819], [5.456, 6.79, 6.616], [10.089, 4.844, 10.716], [3.045, 9.826, 7.832], [9.927, 9.384, 7.157], [4.42, 6.569, 10.195], [8.284, 3.799, 7.581], [2.069, 5.149, 10.016], [0.613, 8.421, 15.384], [10.483, 0.13, 6.284], [2.034, 9.068, 15.868], [7.74, 1.018, 6.167], [6.879, 6.454, 7.31], [4.402, 2.863, 6.326], [0.426, 1.409, 7.154], [7.206, 0.182, 10.994], [3.821, 6.833, 6.598], [3.861, 0.31, 5.556], [6.864, 2.923, 13.268], [7.645, 4.835, 11.648], [8.003, 7.577, 6.981], [0.567, 2.962, 7.546], [3.082, 6.84, 8.077], [0.956, 3.989, 10.371], [7.867, 2.301, 7.153], [8.279, 9.181, 9.178], [9.19, 0.723, 5.413], [6.716, 6.516, 8.929], [3.444, 5.372, 5.972], [4.472, 10.071, 8.605], [1.948, 3.514, 6.971], [5.363, 5.092, 13.118], [2.637, 0.207, 12.18], [2.856, 9.693, 6.202], [9.522, 9.981, 16.829], [4.969, 1.405, 12.298], [3.357, 5.77, 9.265], [6.538, 8.114, 10.919], [6.855, 4.605, 13.133], [8.104, 3.951, 9.173], [0.556, 2.949, 9.164], [3.469, 4.04, 6.921], [1.966, 2.133, 13.942], [7.447, 10.14, 6.948], [8.733, 2.464, 11.079], [5.834, 1.717, 13.706], [8.462, 8.435, 14.751], [0.916, 3.28, 13.264], [1.256, 4.773, 13.702], [3.98, 4.497, 8.426], [5.157, 0.792, 7.78], [7.791, 5.365, 14.222], [4.317, 0.023, 10.174], [1.863, 0.517, 13.573], [7.414, 4.981, 6.885], [7.78, 9.209, 10.741], [8.938, 8.898, 11.784], [7.683, 6.746, 20.395], [0.72, 7.92, 18.896], [7.473, 1.344, 20.479], [5.938, 3.914, 16.97], [0.704, 3.071, 19.016], [7.855, 2.668, 18.978], [7.476, 8.027, 18.873], [5.915, 10.462, 20.832], [4.556, 4.918, 19.522], [9.422, 2.4, 20.928], [2.399, 9.562, 24.599], [5.812, 7.431, 20.874], [2.396, 2.878, 23.074], [2.636, 3.996, 18.597], [5.896, 8.127, 23.079], [9.419, 9.0, 18.666], [4.147, 6.724, 22.593], [5.882, 2.663, 20.952], [9.398, 9.558, 24.604], [7.646, 9.246, 22.786], [2.396, 1.502, 24.546], [7.333, 5.157, 19.209], [5.961, 1.27, 18.701], [4.149, 0.213, 24.171], [2.202, 9.365, 19.262], [9.314, 3.947, 19.173], [2.397, 6.753, 24.549], [0.647, 9.246, 22.783], [0.65, 6.725, 22.592], [9.351, 8.019, 20.842], [0.647, 3.996, 22.781], [5.897, 2.879, 23.074], [7.648, 0.212, 24.172], [2.394, 4.311, 24.6], [7.645, 6.726, 22.593], [2.093, 5.505, 20.01], [4.146, 1.475, 22.59], [7.647, 5.462, 24.172], [0.649, 1.474, 22.588], [9.397, 2.878, 23.073], [9.558, 5.507, 20.42], [5.898, 4.307, 24.603], [2.423, 0.238, 20.728], [4.146, 5.462, 24.174], [7.648, 1.474, 22.589], [6.112, 9.691, 18.765], [0.648, 5.462, 24.171], [9.397, 6.749, 24.546], [0.846, 1.605, 20.503], [4.147, 3.996, 22.786], [2.417, 7.957, 20.925], [9.397, 8.128, 23.078], [0.362, 10.467, 19.345], [4.15, 9.248, 22.782], [9.397, 1.498, 24.542], [9.37, 4.31, 17.277], [2.398, 8.129, 23.076], [4.273, 1.197, 20.469], [0.648, 0.213, 24.17], [3.096, 5.538, 17.266], [3.999, 6.562, 20.404], [3.979, 2.539, 18.892], [5.896, 9.556, 24.608], [2.054, 9.926, 17.241], [9.398, 4.309, 24.601], [2.47, 2.732, 20.972], [5.946, 3.504, 18.834], [4.065, 10.175, 18.998], [0.636, 6.743, 20.504], [5.898, 1.496, 24.541], [7.648, 3.996, 22.784], [5.894, 6.748, 24.549], [4.114, 1.182, 16.85], [9.796, 6.744, 13.034], [6.023, 8.781, 14.666], [3.132, 7.88, 15.999], [6.177, 2.202, 10.126], [3.62, 4.487, 14.844], [3.862, 7.642, 18.624], [5.746, 9.733, 16.797], [4.798, 2.073, 14.853], [9.249, 7.513, 17.086], [8.094, 10.378, 19.302], [5.377, 6.807, 16.428], [0.064, 2.064, 16.339], [2.433, 2.909, 16.893], [8.846, 0.825, 12.771], [7.543, 5.632, 16.58], [9.961, 2.77, 13.695], [6.788, 0.462, 14.074]]}, "structure_after_r2SCAN": {"cell_angstrom": [10.5, 10.5, 30.0], "elements": "Si Si O O O Si O Si Si O O Si O O Si O O O O O O Si O O Si Si Si Si O O O Si O O O O Si O Si O O O O O Si O O O Si O O Si O Si O O Si O O O Si O Si O O O O O Si O Si O Hf O Hf O O O O O O O O O Hf Hf Hf Hf O O O O O O O Hf Hf Hf O O O O O Hf Hf O O O O Hf O Hf O O O Hf O Hf Hf O Hf O O Hf O O O O Hf Hf Hf O Hf O O O O O Hf O Hf O O O Nd Ba Nd O Ba Ba O O O O O O Ba O Nd Nd O O", "tags": "110100111011100001001011010000100110001000000011011111000101111100111011111111111121212121222112112221222221222212122122121212212121112121111222111111111111111111", "positions_angstrom": [[9.379, 8.74, 15.861], [5.706, 7.498, 9.728], [6.332, 1.3, 5.392], [4.702, 9.351, 12.729], [5.314, 8.679, 8.6], [4.929, 1.329, 6.246], [2.521, 10.312, 14.689], [8.674, 4.032, 10.72], [3.8, 7.141, 16.973], [9.841, 3.925, 7.119], [0.261, 0.176, 13.428], [4.155, 10.545, 11.855], [1.291, 3.164, 11.629], [1.359, 10.039, 5.639], [8.41, 9.022, 7.586], [3.289, 8.158, 5.819], [5.456, 6.79, 6.616], [10.071, 4.891, 10.664], [3.045, 9.826, 7.832], [9.927, 9.384, 7.157], [4.429, 6.569, 10.192], [8.284, 3.799, 7.581], [2.059, 5.167, 9.992], [0.443, 8.589, 15.292], [10.483, 0.13, 6.284], [1.876, 9.235, 15.754], [7.74, 1.018, 6.167], [6.879, 6.454, 7.31], [4.402, 2.863, 6.326], [0.426, 1.409, 7.154], [7.155, 0.257, 10.922], [3.821, 6.833, 6.598], [3.861, 0.31, 5.556], [6.818, 2.981, 13.192], [7.643, 4.891, 11.62], [8.003, 7.577, 6.981], [0.567, 2.962, 7.546], [3.082, 6.84, 8.077], [0.929, 4.024, 10.346], [7.867, 2.301, 7.153], [8.279, 9.181, 9.178], [9.19, 0.723, 5.413], [6.716, 6.516, 8.929], [3.444, 5.372, 5.972], [4.472, 10.071, 8.605], [1.948, 3.514, 6.971], [5.303, 5.12, 12.97], [2.573, 0.326, 12.089], [2.856, 9.693, 6.202], [9.313, 10.154, 16.672], [4.92, 1.456, 12.283], [3.361, 5.779, 9.266], [6.537, 8.152, 10.912], [6.802, 4.663, 13.074], [8.104, 3.951, 9.173], [0.556, 2.949, 9.164], [3.469, 4.04, 6.921], [1.884, 2.233, 13.896], [7.447, 10.14, 6.948], [8.73, 2.503, 11.061], [5.79, 1.793, 13.681], [8.255, 8.422, 14.745], [0.832, 3.369, 13.222], [1.149, 4.868, 13.65], [3.98, 4.497, 8.426], [5.157, 0.792, 7.78], [7.706, 5.42, 14.183], [4.296, 0.053, 10.154], [1.764, 0.637, 13.464], [7.414, 4.981, 6.885], [7.745, 9.283, 10.728], [8.886, 9.029, 11.804], [7.508, 7.021, 20.224], [0.571, 8.201, 18.763], [7.31, 1.631, 20.317], [5.821, 4.22, 16.792], [0.522, 3.341, 18.865], [7.691, 2.939, 18.808], [7.29, 8.305, 18.717], [5.745, 10.743, 20.674], [4.406, 5.169, 19.394], [9.247, 2.685, 20.772], [2.23, 9.837, 24.435], [5.643, 7.71, 20.714], [2.227, 3.153, 22.91], [2.464, 4.227, 18.444], [5.727, 8.402, 22.915], [9.254, 9.265, 18.568], [3.978, 6.998, 22.429], [5.716, 2.939, 20.784], [9.229, 9.833, 24.44], [7.477, 9.52, 22.622], [2.227, 1.777, 24.382], [7.172, 5.432, 19.031], [5.791, 1.53, 18.532], [3.98, 0.487, 24.007], [2.033, 9.638, 19.144], [9.136, 4.229, 19.013], [2.228, 7.027, 24.385], [0.478, 9.52, 22.619], [0.481, 6.999, 22.428], [9.18, 8.302, 20.671], [0.478, 4.27, 22.617], [5.728, 3.154, 22.91], [7.479, 0.486, 24.008], [2.225, 4.585, 24.436], [7.476, 7.0, 22.429], [1.927, 5.779, 19.825], [3.977, 1.749, 22.426], [7.478, 5.737, 24.008], [0.48, 1.748, 22.424], [9.228, 3.152, 22.909], [9.388, 5.798, 20.252], [5.729, 4.581, 24.439], [2.246, 0.527, 20.592], [3.977, 5.737, 24.01], [7.479, 1.748, 22.425], [5.937, 9.954, 18.64], [0.479, 5.736, 24.007], [9.228, 7.024, 24.382], [0.67, 1.885, 20.344], [3.978, 4.271, 22.622], [2.258, 8.23, 20.769], [9.228, 8.402, 22.914], [0.196, 10.75, 19.184], [3.981, 9.523, 22.618], [9.228, 1.772, 24.378], [9.203, 4.576, 17.126], [2.229, 8.403, 22.912], [4.106, 1.477, 20.314], [0.479, 0.487, 24.006], [3.011, 5.731, 17.119], [3.84, 6.813, 20.242], [3.827, 2.794, 18.715], [5.727, 9.831, 24.444], [1.91, 10.139, 17.099], [9.229, 4.583, 24.437], [2.299, 3.02, 20.794], [5.786, 3.774, 18.638], [3.887, 10.439, 18.864], [0.482, 7.001, 20.343], [5.729, 1.771, 24.377], [7.479, 4.271, 22.62], [5.725, 7.022, 24.385], [3.887, 1.352, 16.777], [9.718, 6.815, 13.015], [5.908, 8.97, 14.676], [2.95, 8.034, 15.871], [6.094, 2.314, 10.15], [3.562, 4.6, 14.745], [3.735, 7.873, 18.462], [5.512, 9.987, 16.684], [4.764, 2.155, 14.832], [9.128, 7.683, 17.067], [7.929, 10.653, 19.162], [5.258, 7.064, 16.263], [-0.169, 2.289, 16.24], [2.244, 3.112, 16.763], [8.756, 0.91, 12.699], [7.42, 5.894, 16.441], [9.87, 2.855, 13.623], [6.784, 0.56, 14.021]]}, "notes_on_the_results": {"known_limit": "Where our DFT code holds a lanthanide's 4f shell in the core, it uses pslibrary's PAW files with an added f projector. That projector was set by agreement with VASP, so a repeat in VASP isn't wholly independent. "}, "run_times": ["melt and quench of 2 cells with the learned potential PET-MAD, 64 runs (162 atoms): 2,136 to 4,537 s each on 4 vCPUs (AMD EPYC, Intel Xeon).", "r²SCAN relaxation in our DFT code, 128 runs (162 atoms): 134 to 1,223 s each on 16 vCPUs (AMD EPYC, Intel Xeon).", "HSE06 single point in our DFT code, 4 runs (162 atoms): 414 to 756 s each on 16 vCPUs (AMD EPYC, Intel Xeon)."]}